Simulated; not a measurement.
{"formula": "Na2NiPdF8", "space_group": "Cmmm", "property": "refractive index and optical absorption", "method": {"name": "r²SCAN+U by independent particles, moved to HSE06's gap, without excitons, local fields, phonons or spin–orbit coupling", "program": "dft", "known_error": "We have no test on magnets, and in our tests on 54 other crystals with direct gaps over 1.2 eV, it missed the refractive index measured below the gap by 3% on average."}, "notes": ["In a magnet one shift for all transitions is crude, and those within an ion's own shell, which colour many such crystals, are missing.", "The onsets share the error of HSE06's gap. In our tests on 44 magnetic insulators of 3d metals, HSE06 missed the measured gap, mostly an edge of absorption, by 0.7 eV on average, and was usually too wide.", "Coordinates of k are in the reciprocal axes of the conventional cell.", "The remaining notes are on the crystal's structure and ground state.", "In our tests on five chlorides and bromides, the gap in r²SCAN with a U was up to 1.5 eV too narrow. We have tested no fluoride, whose gap may be several eV too narrow.", "r²SCAN+U can choose the wrong magnetic order, or give one to a crystal that really has none."], "caution": "The crystal's structure or ground state is in some doubt; see the notes after the results.", "values": {"refractive_index_at_long_wavelengths": 1.63, "electronic_permittivity": 2.65, "refractive_index_at_589_nm": 1.68, "refractive_index_at_589_nm_by_polarisation": {"along a": 1.67, "along b": 1.63, "along c": 1.75}, "birefringence_at_long_wavelengths": 0.103, "birefringence_at_589_nm": 0.117, "abbe_number": null, "onset_of_direct_absorption_at_1_per_μm_eV": 2.56, "onset_above_band_gap_eV": 0.07, "onset_of_direct_absorption_at_10_per_μm_eV": 4.07, "direct_absorption_at_589_nm_per_μm": 0, "efficiency_of_an_ideal_solar_cell_0.5_μm_thick_by_direct_absorption_percent": 8.9}, "structure": {"cell": {"a": 6.84, "b": 7.207, "c": 6.385}, "sites": [["Na", "4k", 0, 0, 0.2403], ["Ni", "2b", 0.5, 0, 0], ["Pd", "2c", 0.5, 0, 0.5], ["F", "4g", 0.2246, 0, 0], ["F", "4h", 0.221, 0, 0.5], ["F", "8n", 0, 0.3246, 0.2719]], "relaxed_in": "r²SCAN+U (U = 2.4 eV on Ni)", "starting_structure": "a calculated one from the Alexandria database"}, "ground_state": {"method": "r²SCAN+U", "program": "dft", "energy_above_hull_meV_per_atom": 76, "magnetic_order": "ferromagnetic", "kind_of_order_is_decided_in_this_method": false}, "notes_on_the_results": {"notes": ["Every transition is moved up by 1.13 eV, which makes the least direct gap 2.54 eV, as in HSE06. The band gap in HSE06 is 2.48 eV, and without a phonon or the flip of a spin nothing is absorbed between the two.", "The transition across r²SCAN+U's least direct gap, at a point near k = (0, 0.5, 0.5), is forbidden or nearly so: its Kane energy 2|p|²/m is under 0.01 eV. No transition at that point up to 3.0 eV higher has a mean Kane energy of 1 eV.", "The polarisations' onsets lie close together: their spread, from where one reaches 1 per μm to where all do, is 0.06 eV.", "Up to 10 eV, the mean ε₂, smoothed by 0.1 eV, has 7 peaks, of which the lowest in energy and the most prominent are 0.32 at 2.7 eV, 0.71 at 4.1 eV, 3.8 at 6.2 eV and 5.4 at 7.0 eV.", "The mean index rises by 0.1465 from 656 to 486 nm, for an Abbe number of 4.7, which doesn't count, since the crystal absorbs at or near those wavelengths.", "Sunlight (AM1.5G) offers 6.4 mA/cm² above the band gap of 2.48 eV, of which a film 500 nm thick on a mirror, with no reflection at its front, absorbs 4.5 by direct transitions. With only the radiative loss of a perfect absorber with that gap, a film's efficiency would be 8.9%.", "The remaining notes are on the crystal's structure and ground state.", "The magnetic order is undecided, since the lowest states are too close to rank with confidence."]}, "run_times": {"this_property": ["HSE06 single point with band energies (12 atoms, 54 k-points, bands at 6 k-points, spin-polarised): 25 s on 16 vCPUs (Intel Xeon).", "r²SCAN+U single point with independent-particle optics (12 atoms, 256 k-points, 101 bands, k·p interpolation between the k-points, spin-polarised): 2.0 min on 4 vCPUs (Intel Xeon).", "r²SCAN+U single point with independent-particle optics (12 atoms, 256 k-points, 1 k-point for the optics, 26 empty bands, spin-polarised): 1.8 min on 4 vCPUs (Intel Xeon).", "Together these used 22 vCPU-minutes."]}}